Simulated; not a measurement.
{"material": "amorphous Si₅₈Al₃₂B₁₀ oxide", "nominal_atomic_percent": {"Al": 11.47, "B": 3.58, "O": 64.16, "Si": 20.79}, "how_its_cells_were_made": "The learned potential PET-MAD-S 1.6 cooled 6 melts of about 101 atoms (starting temperature 4300 to 4500 K) at 120 K/ps, with its pressure corrected to DFT's, to 45% of their starting temperature, and then to 300 K in a few ps. VASP, in r²SCAN+rVV10 without spin, then relaxed each glass's atoms and volume at 0 K. Springs kept the hot anions from pairing. So fast a quench leaves more disorder than a real glass has, and the composition may really crystallise or unmix.", "cell": "Number 2 of 6. One cell's values scatter about the glass's.", "atoms_in_the_cell": {"Al": 11, "B": 3, "O": 63, "Si": 21}, "structure": {"method": "A learned potential's quench, last relaxed in r²SCAN+rVV10 by our DFT code.", "cubic_cell_side_angstrom": 10.983, "positions_angstrom": {"Al": [[2.53, 2.13, 1.71], [1.35, 10.01, 1.8], [3.31, 5.17, 0.83], [4.97, 7.29, 1.42], [5.82, 0.83, 8.14], [5.49, 3.82, 7.27], [6.82, 1.89, 5.79], [6.81, 0.72, 3.13], [1.94, 9.24, 10.18], [1.43, 4.08, 3.2], [9.92, 1.65, 4.08]], "B": [[4.12, 9.82, 8.26], [2.73, 8.05, 1.91], [6.52, 3.58, 3.24]], "O": [[6.05, 3.15, 10.96], [0.35, 1.89, 9.68], [2.62, 7.58, 4.89], [9.24, 3.1, 8.52], [3.02, 0.49, 5.2], [2.87, 5.15, 10.18], [6.15, 1.09, 1.58], [0.95, 7.88, 9.84], [5.75, 0.64, 4.97], [9.65, 0.67, 0.35], [2.67, 4.97, 7.6], [4.8, 8.04, 10.87], [9.44, 6.97, 9.74], [7.21, 5.76, 4.75], [1.49, 8.25, 2.71], [2.31, 0.28, 2.66], [1.08, 10.66, 10.96], [9.66, 5.77, 4.1], [7.42, 0.55, 7.29], [5.61, 0.9, 9.83], [2.93, 9.75, 8.84], [8.44, 7.98, 3.55], [10.17, 0.87, 7.59], [3.16, 6.74, 1.58], [10.67, 8.16, 7.63], [4.94, 4.31, 8.79], [1.19, 5.78, 3.52], [8.03, 5.39, 8.2], [10.73, 3.42, 3.94], [2.51, 8.99, 0.86], [4.54, 9.29, 5.23], [5.27, 9.17, 8.54], [6.94, 2.48, 3.97], [9.44, 4.19, 6.16], [8.73, 1.41, 5.44], [5.15, 5.42, 0.99], [2.42, 4.0, 1.74], [4.99, 6.84, 4.2], [4.28, 6.81, 8.6], [2.29, 2.54, 3.62], [7.21, 3.43, 6.77], [0.42, 0.87, 4.55], [0.83, 1.95, 1.25], [5.04, 5.0, 6.13], [3.93, 8.54, 2.71], [0.75, 5.11, 5.84], [0.24, 5.68, 8.38], [8.34, 9.59, 1.4], [3.84, 1.84, 0.66], [8.79, 0.88, 2.87], [4.46, 10.84, 7.28], [7.61, 5.32, 10.85], [0.7, 3.17, 7.52], [6.75, 9.98, 3.34], [10.72, 10.23, 2.3], [9.38, 9.88, 6.12], [6.56, 7.64, 1.92], [0.09, 8.03, 4.97], [5.41, 4.26, 3.67], [5.34, 2.1, 7.0], [7.18, 4.0, 2.13], [6.85, 7.35, 9.34], [8.8, 7.34, 6.03]], "Si": [[0.22, 1.08, 0.06], [4.02, 8.1, 4.29], [9.36, 10.79, 1.7], [5.62, 5.47, 4.74], [10.02, 8.38, 6.18], [10.62, 2.26, 8.32], [5.41, 1.67, 0.28], [8.95, 0.34, 6.69], [7.46, 8.8, 2.53], [8.0, 6.26, 9.58], [4.46, 10.85, 5.59], [10.41, 4.68, 4.99], [8.45, 6.75, 4.56], [1.95, 0.99, 4.1], [8.52, 4.08, 7.45], [6.5, 4.49, 0.71], [1.11, 4.74, 7.39], [1.24, 7.32, 4.07], [3.69, 5.32, 8.83], [10.84, 7.18, 8.92], [5.31, 7.78, 9.4]]}}, "density": {"method": "The volume that VASP's r²SCAN+rVV10 gave after the learned potential's quench.", "known_error": "It was 4% from the measured density (root mean square) in 45 oxide glasses and dense films.", "g_per_cm3": 2.42}, "thermal_conductivity": {"method": "Calculated by the harmonic theory of Allen and Feldman, in r²SCAN+rVV10 without spin, by our plane-wave PAW DFT code. That relaxed the cell's atoms again at its volume, to 0.003 eV/Å, and found its force constants by perturbation theory, at 500 eV and Γ. They were interpolated to 4×4×4 wavevectors, with the long-ranged forces of the Born charges. A mode's diffusivity sums its couplings to the others by the heat flux, and we gave that sum's delta function a Gaussian's standard deviation of 1.6 meV, which is four spacings of the lower half of the modes. The modes have Bose–Einstein statistics, and the structure is frozen at every temperature. Anharmonicity, the long free paths of sound waves, any electrons' heat and a film's interfaces are left out.", "known_error": "It usually reads low, and it failed its check on films. For about 55 bulk oxide glasses at room temperature, it gave a median 0.8 of the measured value, and 0.65 to 1.1 for eight in ten. About a quarter of those were measured as diffusivities, which we multiplied by our own heat capacities. For 19 oxide and nitride films the median was 0.8 too, but that range was 0.5 to 1.6, and it predicted the changes between one laboratory's films no better than assuming none. In–Zn and In–Ga–Zn oxides read 0.45 to 0.75, and no oxide of Hf or Zr could be checked. Other temperatures are nearly unchecked, and the cold values can be much lower still, as Si₃N₄'s was at 100 K.", "at_300_k_w_per_m_k": 1.01, "along_x_y_and_z_at_300_k_w_per_m_k": [1.0, 1.07, 0.97], "by_temperature_w_per_m_k": {"100 K": 0.479, "150 K": 0.684, "200 K": 0.829, "250 K": 0.935, "300 K": 1.01, "400 K": 1.12, "500 K": 1.18, "600 K": 1.23}}, "dielectric_response": {"method": "Perturbation theory in r²SCAN+rVV10 by our DFT code, on a shifted 2×2×2 mesh, with the ions' part from the harmonic modes at Γ. One soft mode can dominate that part in a cell.", "known_error": "These weren't themselves checked against measurements. In 356 oxide cells both constants were a median 2% above those of a method in VASP, whose static constant erred by about 25% against measured oxides. That one was 1.6 to 1.8 times too high for five of nine films with much La or Zr, and only 0.4 to 0.6 of the four highest measured constants, those of Nb₂O₅, SrTa₂O₆, LaLuO₃ and a bismuth borate.", "electronic_dielectric_constant": 2.3, "static_dielectric_constant": 4.86, "mean_born_charges_e": {"Al": 2.75, "B": 2.22, "O": -1.66, "Si": 3.23}}, "run_times": ["r²SCAN+rVV10 relaxation, perturbation theory with a field and Allen–Feldman sums in our DFT code (98 atoms): 351 s on 16 vCPUs (AMD EPYC)."]}